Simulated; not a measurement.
{"formula": "K3Na2SnP3", "space_group": "Cmce", "property": "point defect", "of": {"defect": "Ni on Sn's site"}, "method": {"name": "HSE06 supercell at one k-point, with the atoms held where r²SCAN+rVV10 left them after a search in PBEsol, and corrected for its size, with a higher spin's energy counted from its closed shell's by a second code", "program": "VASP 6.6.1, with our DFT code for the band gap and the permittivities, our DFT code for the energy of a higher spin against its closed shell, and pydefect 0.10.1 for the correction", "known_error": "Twelve levels of V to Ni in five semiconductors, none an oxide or halide, lay 0.2 eV too near the valence band on average and up to 0.75. None of those checks against measurement had a state whose energy was counted from its closed shell's by a second code, as one is here."}, "notes": ["Charges from +4 to −4 were calculated, in a supercell of 72 atoms whose images lie 10.5 Å apart. There, at one mean-value k-point, away from Γ, VASP relaxed 53 defect structures with PBEsol, and then, with r²SCAN+rVV10, the best at each charge that the defect held. A relaxation stops, often at its first step in the second functional, once it is predicted to gain under 4 meV more in the first or 8 meV in the second, and that gain is counted. One that runs out of steps may have up to 50 meV left. The size correction (after Kumagai and Oba) uses a static permittivity of 8.6 to 13.2 by axis.", "VASP then ran HSE06 on six of the defect's structures and on the perfect cell, with the atoms held. Those are the states that were stable in r²SCAN or might become so, with any other spin that lay lowest in PBEsol but that neither of the two could hold, and the hybrid hasn't tested any other charge. The valence-band top is the perfect cell's highest level, moved by r²SCAN's step from its k-point to the true top, and the gap of 1.8 eV is HSE06's by our DFT code. These values leave out spin–orbit coupling, which hardly changes the ground state's gap.", "Only the nearest neighbours are listed, so longer bonds may be left out.", "The remaining notes are on the crystal's structure and ground state.", "The gap in r²SCAN+rVV10 is typically 20 to 30% too narrow, by our tests."], "caution": "Some of these results are doubtful; see the notes after them.", "structure": {"cell": {"a": 19.827, "b": 6.617, "c": 14.904}, "sites": [["K", "8f", 0, 0.2359, 0.1802], ["K", "16g", 0.1673, 0.228, 0.8239], ["Na", "8d", 0.0808, 0, 0], ["Na", "8d", 0.2446, 0, 0], ["Sn", "8d", 0.4114, 0, 0], ["P", "8f", 0, 0.2043, 0.407], ["P", "16g", 0.1583, 0.2205, 0.604]], "relaxed_in": "r²SCAN+rVV10", "starting_structure": "a calculated one from the Materials Project"}, "values": {"host_band_gap_eV": 1.82, "stable_charges": [2, 1, -1, -2], "transition_levels": [{"charges": "+2/+1", "above_valence_band_eV": 0.43, "below_conduction_band_eV": 1.4}, {"charges": "+1/-1", "above_valence_band_eV": 0.89, "below_conduction_band_eV": 0.93}, {"charges": "-1/-2", "above_valence_band_eV": 1.53, "below_conduction_band_eV": 0.3}]}, "ground_state": {"method": "r²SCAN+rVV10", "program": "our DFT code", "energy_above_hull_meV_per_atom": 0, "magnetic_order": "none"}, "notes_on_the_results": {"notes": ["As the Fermi level rises through the gap, the defect's charge goes from +2 to +1, then −1, then −2. (+2/+1) lies 0.43 eV above the valence-band top and 1.40 eV below the conduction-band bottom. (+1/−1) lies 0.89 eV above the valence-band top and 0.93 eV below the conduction-band bottom. It takes more than one electron at once (negative U), and there the charge 0 lies 0.14 eV higher. (−1/−2) lies 1.53 eV above the valence-band top and 0.30 eV below the conduction-band bottom.", "Counting from the valence-band top, the study from r²SCAN+rVV10's energies, in the same gap, has (+2/+1) at 0.36 eV; (+1/0) at 0.64 eV; (0/−1) at 0.95 eV.", "At a charge of −2, with two unpaired electrons and 85% of the atoms' spin on one Ni, it has 3 P at 2.35 to 2.41 Å, where Sn had 4 P at 2.54 to 2.61 Å (of which 1 P is now 3.47 Å away), and lies 0.4 Å off the site. At a charge of −1, with three unpaired electrons and 67% of the atoms' spin on one Ni, it has 4 P at 2.34 to 2.47 Å, where Sn had 4 P at 2.54 to 2.61 Å. At a charge of +1, with one unpaired electron and 49% of the atoms' spin on one Ni, it has 3 P at 2.13 to 2.26 Å and 1 Sn at 2.45 Å, where Sn had 4 P at 2.54 to 2.61 Å (of which 1 P is now 3.52 Å away), and lies 1.3 Å off the site, and one P atom has moved 2.6 Å towards the defect's site, and two P have formed a bond of 2.19 Å. At a charge of +2, with two unpaired electrons and 47% of the atoms' spin on one Ni, it has 4 P at 2.15 to 2.38 Å, where Sn had 4 P at 2.54 to 2.61 Å, and lies 1.1 Å off the site, and one P atom has moved 2.3 Å towards the defect's site, and two P have formed a bond of 2.19 Å.", "Where a closed shell's last filled and first empty orbitals lay close in energy and were at least partly localised, our DFT code relaxed it in r²SCAN+rVV10 both without spin and as a triplet. For the charge of +2, where they lay 0.58 eV apart, the triplet lies 0.09 eV higher than the closed shell. So the spin at +2 is unsure in r²SCAN+rVV10. Our DFT code then ran HSE06 on both spins, each held at its own structure in r²SCAN+rVV10. The higher spin's energy is VASP's for the closed shell plus our DFT code's difference, and its atoms' spins are our DFT code's, by Hirshfeld's partition. In HSE06 the triplet at +2 is 0.01 eV lower than the closed shell, and takes its place. That is too near for HSE06 to settle the spin. No state with opposed spins and no net moment was sought.", "Where Ni has a partly filled d or f shell, its levels are less sure, since its structures and spins come from semilocal functionals, and a hybrid too can misplace such a shell. That near the conduction-band bottom, and at so high a charge, (−1/−2) may not lie in the gap at all, given the error of the correction for the cell's size.", "In r²SCAN another spin lay about as low at a charge of 0. The hybrid may not have been run with that spin, so such a charge may be more stable than it seems here."]}, "run_times": {"this_property": ["Our DFT code, r²SCAN single point (36 atoms, 12 k-points): 25 s on 4 vCPUs (AMD EPYC).", "Our DFT code, r²SCAN single point (36 atoms, 48 k-points): 17 s on 16 vCPUs (AMD EPYC).", "Our DFT code, r²SCAN single point with band energies, 3 runs (36 atoms): from 10 s (24 k-points, bands at 4 k-points) to 27 s (12 k-points, bands at 59 k-points) on 16 vCPUs (AMD EPYC), summing to 57 s.", "Our DFT code, HSE06 single point with band energies (36 atoms, 6 k-points, bands at 2 k-points): 2.8 min on 32 vCPUs (Intel Xeon).", "Our DFT code, r²SCAN DFPT Γ-point phonons, permittivity and Born charges with their ground state (36 atoms, 16 k-points, further k-points of its own for the field's response): 3.0 min on 16 vCPUs (AMD EPYC).", "pydefect, finite-size charge corrections, 66 runs: 1 to 4 s each on 4 vCPUs, summing to 2.6 min.", "Our DFT code, r²SCAN+rVV10 relaxation of a supercell's atoms, to compare its spins, 4 runs (72 atoms, 1 k-point): from 2.9 min (2 steps) to 9.2 min (spin-polarised, 3 steps) on 4 vCPUs (Intel Xeon), summing to 23 min.", "Our DFT code, HSE06 single point of a supercell, to compare its spins, 2 runs (72 atoms, 1 k-point): 2.9 min and 4.6 min (spin-polarised) on 4 vCPUs (Intel Xeon).", "Its runs, timed or not, include those on the perfect crystal, and the semilocal search for the defect's structures."]}}